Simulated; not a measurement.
{"formula": "MgSe", "space_group": "R3m", "property": "piezoelectric response", "method": {"name": "r²SCAN+rVV10, from the Berry phases and stresses of strained cells, the Born charges and the vibrations at Γ, at 0 K, with the response to a field in r²SCAN", "program": "dft", "known_error": "In our tests of r²SCAN on three crystals like wurtzite, d₃₃ was 2 to 20% from the measured one, and a soft crystal's coefficients, or those whose electrons' and atoms' parts largely cancel, can be much further off."}, "notes": ["The coefficients are the independent ones of one domain, in Voigt's notation, with x along a and y in the plane of a and b. e is for a held strain, and d for a free crystal. Both change sign in the inverted crystal.", "The remaining notes are on the crystal's structure and ground state.", "The gap in r²SCAN+rVV10 is typically 20 to 30% too narrow, by our tests."], "values": {"largest_longitudinal_e_C_per_m2": 0.4, "largest_longitudinal_d_pC_per_N": 8.7, "largest_shear_d_pC_per_N": 12.7, "size_of_hydrostatic_d_pC_per_N": 0.4, "largest_longitudinal_g_mV_m_per_N": 133, "largest_thickness_coupling_k2_percent": 3.2, "largest_shear_thickness_coupling_k2_percent": 5.5, "largest_clamped_film_e31f_C_per_m2": 0.36, "largest_harvesting_figure_GPa": 2.1, "e_C_per_m2": {"e15": -0.15, "e22": 0.07, "e31": -0.18, "e33": 0.4}, "d_pC_per_N": {"d15": -9.7, "d22": 1.3, "d31": -4.2, "d33": 8.7}, "elastic_constants_GPa": {"C11": 75.9, "C12": 42.5, "C13": 35.4, "C33": 80.1, "C44": 15.1, "C14": 2.6}}, "structure": {"cell": {"a": 4.202, "c": 30.66}, "sites": [["Mg", "3a", 0, 0, 0], ["Mg", "3a", 0, 0, 0.2218], ["Mg", "3a", 0, 0, 0.4443], ["Se", "3a", 0, 0, 0.0838], ["Se", "3a", 0, 0, 0.3058], ["Se", "3a", 0, 0, 0.5281]], "relaxed_in": "r²SCAN+rVV10", "starting_structure": "a calculated one from the Alexandria database"}, "ground_state": {"method": "r²SCAN+rVV10", "program": "dft", "energy_above_hull_meV_per_atom": 20, "magnetic_order": "none"}, "notes_on_the_results": {"notes": ["The longitudinal e is largest in size along c, at +0.40 C/m². Of that, −0.44 comes from the electrons with the atoms held, and +0.84 from the atoms' shifts, which follow the vibration at 271 cm⁻¹ (76% Mg and 24% Se, by kinetic energy).", "A plate's most nearly longitudinal thickness vibration has a coupling k² of up to 3.2%, with the plate's normal along c. Along it, the static permittivity with the cell held is 6.9, and the stiffness against stretching is 80 GPa. A shear thickness vibration's k² is up to 5.5%, with the normal along (x, y, z) = (0.00, −0.56, 0.83). Its motion is along (x, y, z) = (0.00, 0.85, 0.52), with an e of 0.27 C/m² in size and a stiffness at zero field of 21.3 GPa. The static permittivity along that normal is 6.8.", "In a film that its substrate holds in the plane, the transverse coefficient e₃₁,f, which is the charge on its faces for a stretch in the plane, is up to 0.36 C/m² in size, with the film's normal along c. With that normal, e₃₁,f is −0.36 C/m² for any stretch in the plane. Of the −0.36, +0.42 comes from the electrons with the atoms held, and −0.78 from the atoms' shifts, which follow the vibration at 271 cm⁻¹ (76% Mg and 24% Se, by kinetic energy). The harvesting figure e₃₁,f²/ε is up to 2.1 GPa, with the normal along c, where the film's relative permittivity is 7.1.", "In size, the largest longitudinal d is 8.7 pC/N, along c. The largest voltage coefficient g of a plate with electrodes on its faces, which is d over the free crystal's permittivity, both along its normal, is 133 mV m/N, along c. The largest shear coefficient of any cut is 12.7 pC/N in size, with the field along (x, y, z) = (0.00, −0.53, 0.85), and the shear in a plane that contains the field. The hydrostatic coefficient, which is the polarisation that an equal pressure on all sides gives, is 0.4 pC/N in size. For a field along the polar axis, in whichever sense gives the larger result, the least of the three principal strain coefficients is −4.2 pC/N.", "The remaining notes are on the crystal's structure and ground state.", "The crystal lies 20 meV per atom above another structure of this formula, a measured one (COD 9008673) in space group Fm-3m."]}, "run_times": {"this_property": ["r²SCAN+rVV10 finite-difference Γ-point phonons with their ground state (6 atoms, 100 k-points): 27 s on 16 vCPUs (AMD EPYC).", "r²SCAN DFPT permittivity and Born charges with their ground state (6 atoms, 100 k-points, further k-points of its own for the field's response): 33 s on 4 vCPUs (AMD EPYC).", "r²SCAN+rVV10 single point with Berry-phase polarisation, 5 runs (6 atoms, 6×6×6 k-mesh): 12 to 17 s each on 4 vCPUs (AMD EPYC), summing to 72 s.", "Together these used 14 vCPU-minutes."]}}